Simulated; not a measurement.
{"formula": "Sr6IrSb2", "space_group": "P-62m", "property": "Bader charges", "method": {"name": "r²SCAN+rVV10, with Bader's analysis of the density", "program": "our DFT code", "known_error": "In our tests on over 100 crystals, our DFT code's and VASP's mean charges of an element differed by 0.01 e in the median, and by about 0.3 e at most, in perchlorates, where our DFT code's match a calculation with all the electrons."}, "notes": ["Sites are numbered by element in the order of the structure's list, and are given only where an element's atoms differ by 0.05 e or more.", "A Bader charge is not an oxidation state: in a salt it's usually smaller, and in an alloy it also counts how the atoms share the space.", "Our own script averages the atoms' charges, and gives any maximum of the density on a bond between two like atoms of a non-metal or metalloid to those atoms.", "Electrons between the atoms, as in an electride, count as an atom's unless the density has a maximum there.", "The values leave out spin–orbit coupling.", "The remaining notes are on the crystal's structure and ground state.", "r²SCAN+rVV10 can give a metal moments that are too large, or that the real one lacks, and can choose the wrong order."], "caution": "The crystal's structure or ground state is in some doubt; see the notes after the results.", "structure": {"cell": {"a": 8.65, "c": 4.749}, "sites": [["Sr", "3f", 0.4018, 0, 0], ["Sr", "3g", 0.7585, 0, 0.5], ["Ir", "1a", 0, 0, 0], ["Sb", "2d", "1/3", "2/3", 0.5]], "relaxed_in": "r²SCAN+rVV10", "starting_structure": "a calculated one from the Alexandria database"}, "values": {"mean_charges_e": {"Sr": 1.23, "Ir": -3.12, "Sb": -2.13}, "charges_of_unlike_sites_e": {"Sr1": 1.3, "Sr2": 1.16}, "mean_basin_volumes_Å3": {"Sr": 23.1, "Ir": 57.0, "Sb": 56.1}}, "ground_state": {"method": "r²SCAN+rVV10", "program": "our DFT code", "energy_above_hull_meV_per_atom": 65, "magnetic_order": "antiferromagnetic"}, "notes_on_the_results": {"notes": ["The remaining notes are on the crystal's structure and ground state.", "The ground state leaves out spin–orbit coupling, which is strong on Ir, and can change or remove the moments, and with them the order and any gap."]}, "run_times": {"this_property": ["Our DFT code, r²SCAN+rVV10 single point with Bader charges, 2 runs (18 atoms, 6×6×6 k-mesh, spin-polarised): 91 to 98 s each on 16 vCPUs (AMD EPYC)."]}}